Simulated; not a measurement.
{"formula": "MnTiO3", "space_group": "R-3", "property": "the optical frequencies, with the atoms that move in each", "method": {"name": "lattice dynamics at Γ, starting from the crystal as relaxed in LAK", "program": "VASP 6.6.1", "run_in": "LAK", "as_run": ["VASP calculated the vibrations at Γ from displacements in LAK, for the relaxed crystal, in its magnetic order."], "in_general": "The harmonic frequencies at the zone centre of the primitive cell are calculated in the ground state's own method and magnetic order, for a metal or an insulator. They leave out the longitudinal shift, anharmonicity and the rest of the zone, so they can't show that a crystal is stable. Against 15 or more crystals' measurements, r²SCAN's and HSE06's highest frequency was typically 2 or 3% off, more if soft. Our DFT code gives the force constants, or VASP the forces on displaced atoms, from which our own scripts take them. The scripts impose the crystal's symmetry and the acoustic sum rule, and find the modes."}, "notes": ["VASP calculated the vibrations at Γ from displacements in LAK, for the relaxed crystal, in its magnetic order."], "values": {"lowest_optical_vibration_at_Γ_in_cm⁻¹": 163, "highest_vibration_at_Γ_without_the_longitudinal_shift_in_cm⁻¹": 667}, "structure": {"cell": {"a": 5.159, "c": 14.367}, "sites": [["Mn", "6c", 0, 0, 0.1416], ["Ti", "6c", 0, 0, 0.3537], ["O", "18f", 0.0143, 0.3751, 0.9224]], "relaxed_in": "LAK", "starting_structure": "a measured one from the Crystallography Open Database"}, "notes_on_the_results": {"notes": ["Optical vibrations at Γ in cm⁻¹, each with the element that has the largest share of its kinetic energy: 163 (89% Mn), 197 (×2, 90% Mn), 206 (×2, 57% Mn), 220 (55% Mn), 238 (89% Ti), 264 (×2, 90% O), 278 (×2, 70% O), 319 (×2, 49% Ti), 363 (99% O), 371 (74% O), 404 (×2, 91% O), 464 (×2, 67% O), 466 (100% O), 471 (58% O), 503 (×2, 87% O), 588 (×2, 87% O), 662 (99% O), 667 (95% O). In a polar crystal these are the transverse frequencies.", "Each element's frequency in cm⁻¹, if one of its atoms moved in every primitive cell, all in step, with the other atoms held, as a root mean square over sites and directions: Mn 195, Ti 336 and O 437. The root mean square of all the frequencies at Γ, with the three acoustic ones as zero, is 380 cm⁻¹."]}, "run_times": {"this_calculation": ["VASP, LAK forces in one displaced cell for Γ phonons, 10 runs (10 atoms, 162 k-points, spin-polarised): 6.0 to 7.8 min each on 16 vCPUs, summing to 70 min."]}}